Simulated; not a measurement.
{"series": "Exchange of hydroxide, oxide or water for C₂H₄O₂, to give Ta(V) with n × acetate, at a net charge of −1", "what_changes": "the number of ligands, n", "about": "These values are gathered from the members' own records, and the series may have further members that aren't given here. A pair of members is compared in the methods that have both. The methods disagree on it if two put it in opposite orders, each by more than any stated margin, and it's otherwise too close to tell if one is within that margin. Signs are counted likewise. A percentage is null where the mean size is within the margin. Agreement between methods doesn't show that they're right.", "quantities": [{"quantity": "log₁₀ K of exchange, with 12 outer waters", "methods_and_checks": ["Single points in def2-TZVPD and SMD water, with any CCSD(T) in a local approximation (DLPNO) and near its basis limit, on B3LYP-D4's structures and vibrations of the lowest forms that a learned potential proposed, at 25 °C. Any CCSD(T) has ωB97M-V's outer waters. All methods share their arrangements, which scatter by about 6 kJ/mol a solute, so small differences between members may be chance. We found too few measured constants of this sort to check it. As a rough guide, this is the check of our binding constants. Against 553 binding constants that were measured, or follow from measured constants, ωB97M-V's values with 12 outer waters were 2.5 powers of ten off on average (50% of their mean size), with a mean error of +1.8.", "The local approximation can err more for a metal's oxo ions than for other species. On seven such reactions it was within 0.04 eV of canonical CCSD(T) for four, and off by 1.0, 2.2 and 2.3 powers of ten for the rest, the last being for HMnO₄'s pKa with no outer waters, which it puts at −2.0 against the canonical −4.3 (about 50% off)."], "members": [{"member": "n = 1", "note": "[TaO(OH)₄(H₂O)]⁻ + C₂H₄O₂ ⇌ [Ta(C₂H₃O₂)(OH)₅]⁻ + H₂O.", "ωB97M-V": 5.4, "PBE0-D3(BJ)": 5.3, "r²SCAN-D4": 5.6}, {"member": "n = 2", "note": "[Ta(C₂H₃O₂)(OH)₅]⁻ + C₂H₄O₂ ⇌ [TaO(C₂H₃O₂)₂(OH)₂(H₂O)]⁻ + H₂O.", "ωB97M-V": 1.3, "PBE0-D3(BJ)": 1.7, "r²SCAN-D4": 1.4}]}, {"quantity": "log₁₀ K of exchange, with no outer waters", "methods_and_checks": ["Single points in def2-TZVPD and SMD water, with any CCSD(T) in a local approximation (DLPNO) and near its basis limit, on B3LYP-D4's structures and vibrations of the lowest forms that a learned potential proposed, at 25 °C. Each species' form was chosen by ωB97M-V, allowing for outer waters, and so needn't be its lowest without them, or in another method. We found too few measured constants of this sort to check it. As a rough guide, this is the check of our binding constants. Against 553 binding constants that were measured, or follow from measured constants, ωB97M-V's values with no outer waters were 9.3 powers of ten off on average (185% of their mean size), with a mean error of +9.3.", "The local approximation can err more for a metal's oxo ions than for other species. On seven such reactions it was within 0.04 eV of canonical CCSD(T) for four, and off by 1.0, 2.2 and 2.3 powers of ten for the rest, the last being for HMnO₄'s pKa with no outer waters, which it puts at −2.0 against the canonical −4.3 (about 50% off)."], "members": [{"member": "n = 1", "note": "[TaO(OH)₄(H₂O)]⁻ + C₂H₄O₂ ⇌ [Ta(C₂H₃O₂)(OH)₅]⁻ + H₂O.", "ωB97M-V": 4.1, "PBE0-D3(BJ)": 4.5, "LC-ωPBE-D3(BJ)": 4.6}, {"member": "n = 2", "note": "[Ta(C₂H₃O₂)(OH)₅]⁻ + C₂H₄O₂ ⇌ [TaO(C₂H₃O₂)₂(OH)₂(H₂O)]⁻ + H₂O.", "ωB97M-V": 2.1, "PBE0-D3(BJ)": 2.9, "r²SCAN-D4": 2.5}]}, {"quantity": "the product's shortest bond from the centre to that ligand, in Å", "methods_and_checks": ["B3LYP-D4 in C-PCM water, with no outer waters. Each species' form was chosen by ωB97M-V, allowing for outer waters, and so needn't be its lowest without them, or in another method."], "members": [{"member": "n = 1", "note": "In [Ta(C₂H₃O₂)(OH)₅]⁻.", "B3LYP-D4": 2.181}, {"member": "n = 2", "note": "In [TaO(C₂H₃O₂)₂(OH)₂(H₂O)]⁻.", "B3LYP-D4": 2.109}]}]}